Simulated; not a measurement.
{"formula": "NiBr2", "space_group": "R-3m", "property": "one free layer's structure and bands, and the energy to peel it off the crystal", "method": {"name": "r²SCAN+U+rVV10 (U = 2.4 eV on Ni), with HSE06 for the gap that is marked so", "program": "dft", "known_error": "Layers with moments or a Hubbard U are all but untested against measurement, and in our tests of r²SCAN+rVV10 on others its exfoliation energies lay within the wide scatter of measurements for three crystals and 35% under the one measurement for a fourth, the gaps of 11 monolayers were on average a fifth narrower than tunnelling spectra give on a substrate (which itself narrows them), and the ionisation energies of three dichalcogenides were within 0.15 eV of the usual values on a substrate, so that with the narrow gaps their affinities came out 0.4 to 0.6 eV too large, while wide-gap BN's ionisation energy was 1.5 eV too small. Those tests were all without HSE06."}, "notes": ["The layer's gap and levels depend on the Hubbard U, and on the program: in our tests on three such layers, two programs' gaps differed by 0.03 to 0.5 eV.", "The layer's values leave out spin–orbit coupling.", "The free layer keeps the order of spins that it has within the crystal, though the crystal as a whole is antiferromagnetic, and no other was tried.", "The shortest contact between the crystal's layers is Br–Br.", "The layer was relaxed with about 14 Å of vacuum between its images, keeping its symmetry, and wasn't tested for distortions or unstable vibrations. Its cell is converged to about 0.3% by its stress, with any steps made between relaxations in fixed cells.", "The space group and the ground state are the bulk crystal's, as are the sizes of the errors in the later notes, though their warnings about the method hold for the layer too.", "The remaining notes are on the crystal's structure and ground state.", "In our tests on five chlorides and bromides, the gap in r²SCAN with a U was up to 1.5 eV too narrow.", "r²SCAN+U+rVV10 can choose the wrong magnetic order, or give one to a crystal that really has none."], "caution": "Some of these results are doubtful; see the notes after them.", "values": {"exfoliation_energy_meV_per_Å2": 14.5, "exfoliation_energy_meV_per_atom": 56, "layer_band_gap_eV": 2.51, "layer_gap_is_direct": false, "layer_least_direct_gap_within_one_spin_eV": 3.15, "layer_valence_top_at": "Γ", "layer_conduction_bottom_at": "a point 0.7 of the way from Γ to K", "layer_band_gap_hse06_eV": 3.41, "layer_ionisation_energy_eV": 6.97, "layer_electron_affinity_eV": 4.46, "layer_magnetic_order": "ferromagnetic", "layer_net_moment_μB_per_formula_unit": 2.0, "layer_thickness_between_outermost_nuclei_Å": 2.87, "layer_strain_when_freed_percent": 0.0, "layer_spacing_in_the_crystal_Å": 6.13, "shortest_contact_between_layers_Å": 3.89}, "structure": {"free_layer": {"layer_group_in_its_standard_setting": "p-3m1", "cell": {"a": 3.658, "b": 3.658, "gamma": 120.0}, "columns": ["element", "x", "y", "height_Å", "moment_within_its_sphere_μB"], "atoms": [["Ni", 0.0, 0.0, 0.0, 1.62], ["Br", 0.3333, 0.6667, -1.433, 0.14], ["Br", 0.6667, 0.3333, 1.433, 0.14]], "relaxed_in": "r²SCAN+U+rVV10 (U = 2.4 eV on Ni)"}, "bulk_crystal": {"cell": {"a": 3.658, "c": 18.377}, "sites": [["Ni", "3a", 0, 0, 0], ["Br", "6c", 0, 0, 0.2554]], "relaxed_in": "r²SCAN+U+rVV10 (U = 2.4 eV on Ni)", "starting_structure": "a measured one from the Crystallography Open Database"}}, "ground_state": {"method": "r²SCAN+U+rVV10", "program": "dft", "energy_above_hull_meV_per_atom": 0, "magnetic_order": "antiferromagnetic"}, "notes_on_the_results": {"notes": ["The edges of the layer's gap belong to opposite spins.", "Where the edges lie is less sure than the gap, since other valleys may come close.", "In HSE06, by the DFT code, at the same positions and without spin–orbit coupling, the layer's gap is 3.41 eV. The crystal's gap in HSE06 is 3.41 eV."]}, "run_times": {"this_property": ["r²SCAN+U+rVV10 single point, 5 runs (spin-polarised): from 7 s (3 atoms, 49 k-points, cell with vacuum) to 18 s (6 atoms, 147 k-points) on 4 vCPUs (AMD EPYC), summing to 65 s.", "r²SCAN+U+rVV10 single point (6 atoms, 147 k-points, spin-polarised): 9 s on 16 vCPUs (AMD EPYC).", "r²SCAN+U+rVV10 relaxation in a fixed cell (3 atoms, 49 k-points, spin-polarised, cell with vacuum, 3 steps): 9 s on 4 vCPUs (AMD EPYC).", "r²SCAN+U+rVV10 single point with band energies, 3 runs (3 atoms, 49 k-points, spin-polarised, cell with vacuum): from 10 s (bands at 39 k-points) to 11 s (bands at 33 k-points) on 4 vCPUs (AMD EPYC), summing to 31 s.", "HSE06 single point with band energies, 2 runs (bands at 4 k-points, spin-polarised): 12 s (6 atoms, 64 k-points) and 15 s (3 atoms, 36 k-points, cell with vacuum) on 16 vCPUs (AMD EPYC).", "Together these used 17 vCPU-minutes."]}}